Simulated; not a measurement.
{"formula": "Li2SrGeS4", "space_group": "I-42m", "property": "point defect", "of": {"defect": "S vacancy"}, "method": {"name": "HSE06 supercell at one k-point, with the atoms held where r²SCAN left them after a search in PBEsol, and corrected for its size", "program": "VASP 6.6.1, with our DFT code for the band gap and the permittivities, and pydefect 0.10.1 for the correction", "known_error": "Seven anion vacancies' levels were 0.5 eV from measured ones on average."}, "notes": ["Charges from +2 to 0 were calculated, in a supercell of 48 atoms whose images lie 10.2 Å apart. There, at one mean-value k-point, away from Γ, VASP relaxed seven defect structures with PBEsol, and then, with r²SCAN, the best at each charge that the defect held. A relaxation stops, often at its first step in the second functional, once it is predicted to gain under 4 meV more in the first or 8 meV in the second, and that gain is counted. One that runs out of steps may have up to 50 meV left. The size correction (after Kumagai and Oba) uses a static permittivity of 8.7 to 9.9 by axis.", "The remaining notes are on the crystal's structure and ground state.", "The gap in r²SCAN is typically 20 to 30% too narrow, by our tests."], "caution": "Some of these results are doubtful; see the notes after them.", "values": {"host_band_gap_eV": 3.25, "stable_charges": [2, 1, 0], "further_charges_may_be_stable": true, "transition_levels": [{"charges": "+2/+1", "above_valence_band_eV": 1.03, "below_conduction_band_eV": 2.22}, {"charges": "+1/0", "above_valence_band_eV": 1.14, "below_conduction_band_eV": 2.1}]}, "structure": {"cell": {"a": 6.56, "c": 7.822}, "sites": [["Li", "4d", 0, 0.5, 0.25], ["Sr", "2a", 0, 0, 0], ["Ge", "2b", 0, 0, 0.5], ["S", "8i", 0.1959, 0.1959, 0.3379]], "relaxed_in": "r²SCAN", "starting_structure": "a measured one from the Crystallography Open Database"}, "ground_state": {"method": "r²SCAN", "program": "our DFT code", "energy_above_hull_meV_per_atom": 0, "magnetic_order": "none"}, "notes_on_the_results": {"notes": ["VASP then ran HSE06 on three of the defect's structures and on the perfect cell, with the atoms held. Those are the states that were stable in r²SCAN or might become so, and the hybrid hasn't tested any other charge. The valence-band top is the perfect cell's highest level, moved by r²SCAN's step from its k-point to the true top, and the gap of 3.2 eV is HSE06's by our DFT code.", "As the Fermi level rises through the gap, the defect's charge goes from +2 to +1, then 0. (+2/+1) lies 1.03 eV above the valence-band top and 2.22 eV below the conduction-band bottom. (+1/0) lies 1.14 eV above the valence-band top and 2.10 eV below the conduction-band bottom. No negative state was found to be stable in the gap.", "Counting from the valence-band top, the study from r²SCAN's energies, in the same gap, has (+2/+1) at 0.90 eV; (+1/0) at 1.11 eV.", "At a charge of +2, its nearest Ge (at first 2.22 Å away) moves about 0.7 Å outwards, and its 2 nearest Li (at first 2.47 Å away) move about 0.35 Å outwards. At a charge of +1, with one unpaired electron and 45% of the atoms' spin on one Ge, its nearest Ge (at first 2.22 Å away) moves about 0.05 Å inwards, and its 2 nearest Li (at first 2.47 Å away) move about 0.25 Å outwards. At a charge of 0, its nearest Ge (at first 2.22 Å away) moves about 0.45 Å inwards, and its 2 nearest Li (at first 2.47 Å away) move about 0.15 Å outwards.", "No run was made at a negative charge, since the search stops where PBEsol shows no level of the defect's own for more electrons, so such a state isn't ruled out.", "The charge +1 is stable by only 0.05 eV, which is within this method's error, so it may not be stable at all. HSE06 often makes so wide a gap too narrow, by a few tenths of an eV or, in the widest, by over 2 eV, so levels may lie further from one edge or both than is given, and one just inside the true gap may be missed."]}, "run_times": {"this_property": ["Our DFT code, r²SCAN single point (8 atoms, 75 k-points): 6 s on 4 vCPUs (Intel Xeon).", "Our DFT code, HSE06 single point with band energies (8 atoms, 75 k-points, bands at 3 k-points): 24 s on 16 vCPUs (AMD EPYC).", "Our DFT code, r²SCAN single point with band energies (8 atoms, 5×5×5 k-mesh, bands at 4 k-points): 5 s on 4 vCPUs (Intel Xeon).", "Our DFT code, r²SCAN DFPT Γ-point phonons, permittivity and Born charges with their ground state (8 atoms, 5×5×5 k-mesh, further k-points of its own for the field's response): 18 s on 16 vCPUs (AMD EPYC).", "pydefect, finite-size charge corrections, 8 runs: 2 to 3 s each on 4 vCPUs, summing to 22 s.", "Its runs, timed or not, include those on the perfect crystal, and the semilocal search for the defect's structures."]}}